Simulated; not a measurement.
{"formula": "Zr3Te", "space_group": "I-4", "property": "dilute substitutional solute", "of": {"solute": "Si"}, "method": {"name": "r²SCAN supercell, relaxed in a fixed cell and corrected for its strain", "program": "dft", "known_error": "In pure non-magnetic metals, plain r²SCAN missed 22 measured heats of solution by 0.13 eV on average and up to 0.5, 32 changes of volume by 0.6 Å³ and up to 3.8, with transition metals' the worst, and 18 bindings with a vacancy by 0.07 eV and up to 0.2, and all three heats at saturation were 0.3 to 0.7 eV too high; no compound was checked."}, "notes": ["One atom of Si took the place of one of Te or Zr in a supercell of 48 atoms that repeats every 11.4 Å, and the atoms were relaxed in the fixed cell. Each of four unlike sites was calculated.", "An element's sites are numbered in the order in which the structure lists them.", "The values leave out spin–orbit coupling."], "values": {"replaces": "Te", "heat_of_solution_from_its_element_eV": -2.45, "chemical_potential_of_the_replaced_atom_for_that_heat_from_its_element_eV": -2.31, "heat_of_solution_at_saturation_eV": 0.04, "change_of_volume_Å3_per_solute_atom": -8.1}, "structure": {"cell": {"a": 11.391, "c": 5.665}, "sites": [["Zr", "8g", 0.0196, 0.1414, 0.2278], ["Zr", "8g", 0.0823, 0.6031, 0.0386], ["Zr", "8g", 0.1856, 0.7172, 0.487], ["Te", "8g", 0.0329, 0.2113, 0.7265]], "relaxed_in": "r²SCAN", "starting_structure": "a calculated one from the Materials Project"}, "ground_state": {"method": "r²SCAN", "program": "dft", "energy_above_hull_meV_per_atom": 0, "magnetic_order": "none"}, "notes_on_the_results": {"notes": ["Its heat of solution on Te is −2.45 eV, counted from Si (space group Fd-3m), so dissolving it gives off heat. That is for the growth of the host that favours the solute most, with a chemical potential, counted from the element at 0 K, of −2.31 eV for Te, in equilibrium with elemental Zr. The heat would be 0.43 eV on Zr2, 0.76 eV on Zr3 and 0.92 eV on Zr1, in the growth that favours each. So those differences needn't be site preferences. The Si prefers the site of Te to that of Zr2 by 2.97 eV where the host is grown poorest in Te, and the site of Te to that of Zr2 by 2.65 eV where it is poorest in Zr. At saturation the heat on Te is 0.04 eV, with chemical potentials, counted from the elements at 0 K, of −2.49 eV for Si and −2.31 eV for Te, in equilibrium with elemental Zr and solid Zr₅Si₂Te (structure by analogy). That heat depends on how stable solid Zr₅Si₂Te really is, for which only a predicted structure was used. The higher the heat at saturation, the less dissolves.", "With the Si on Te, relaxing moves the nearest atoms: 9 Zr by 0.04 to 0.17 Å inwards. The Si ends 0.07 Å off the site, and as nearest neighbours has 9 Zr at 2.77 to 3.00 Å. By the cell's stress and the host's bulk modulus, each atom of Si would shrink the crystal by 8.1 Å³, or 35% of a mean atom's volume. For the fixed cell's strain, 0.01 eV has been taken off its energy there. This state has no moments, and no run started with one on the solute.", "On Zr2 the Si would change the volume by −3.1 Å³, ends 0.78 Å off the site, and has 5 Zr at 2.67 to 3.05 Å. On Zr3 it would change the volume by −5.1 Å³, and has 9 Zr at 2.74 to 3.53 Å and 3 Te at 3.15 to 3.33 Å. On Zr1 it would change the volume by +2.8 Å³, ends 1.18 Å off the site, and has 5 Zr at 2.60 to 2.98 Å and 2 Te at 2.74 to 3.06 Å.", "No site between the atoms was calculated. Each cell was relaxed again after the Si had been pushed 0.3 Å off its place, so that no symmetry could hold it. That gained no more than 0.02 eV. A lower form may still have been missed. Zero-point motion and the entropy of vibrations are left out."]}, "run_times": {"this_property": ["Choice of a supercell: 3 s on 16 vCPUs (AMD EPYC).", "r²SCAN single point (16 atoms, 375 k-points): 31 s on 16 vCPUs (AMD EPYC).", "r²SCAN single point, 10 runs: from 14 s (16 atoms, 375 k-points) to 3.6 min (48 atoms, 5×5×5 k-mesh) on 16 vCPUs (AMD EPYC), summing to 21 min.", "r²SCAN relaxation in a fixed cell, 12 runs (48 atoms, 16 k-points): from 31 s (4 steps) to 87 s (9 steps) on 16 vCPUs (AMD EPYC), summing to 13 min.", "Together these used 9.0 vCPU-hours.", "Its runs, timed or not, include those on the perfect crystal, but not any shared ones behind its elements' energies and its competing phases."]}}